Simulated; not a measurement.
{"formula": "SrMg2Au2Ge2", "space_group": "R-3m", "property": "Mössbauer parameters", "of": {"nucleus": "197Au"}, "method": {"name": "r²SCAN", "program": "dft", "known_error": "Those of linear gold(I) were 11 to 38% too small, and those of square-planar gold(III) up to 1.9 mm/s off, most of all where the measured one is near zero."}, "notes": ["Spin–orbit coupling is left out, which can move the gradients at and beside Au. In our tests it moved some heavy elements' by next to nothing, and Bi's in Bi₂Se₃ by over half.", "The line was fitted to shifts from −1.47 to +2.45 mm/s, so one outside that range may be further off."], "structure": {"cell": {"a": 4.41, "c": 27.236}, "sites": [["Sr", "3a", 0, 0, 0], ["Mg", "6c", 0, 0, 0.1339], ["Au", "6c", 0, 0, 0.2375], ["Ge", "6c", 0, 0, 0.411]], "relaxed_in": "r²SCAN", "starting_structure": "a calculated one from the Alexandria database"}, "values": {"sites": {"Au": {"isomer_shift_mm_per_s": null, "quadrupole_splitting_mm_per_s": 2.26, "Vzz_1e21_V_per_m2": 21.3, "asymmetry": 0, "Vzz_axis": "along c (towards a neighbouring Mg)"}}}, "ground_state": {"method": "r²SCAN", "program": "dft", "energy_above_hull_meV_per_atom": 34, "magnetic_order": "none"}, "notes_on_the_results": {"notes": ["The parameters are for atoms at rest. Velocities are for the γ ray of 77.3 keV. The splitting has the sign of eQVzz, for the ground level's tabulated quadrupole moment Q of +547 mb (Stone, IAEA, INDC(NDS)-0833, 2021).", "At Au the isomer shift comes out as +4.21 mm/s.", "By Löwdin's projections in the DFT code, Au's d orbitals hold 9.65 electrons, and dxy + dx²−y² − (dxz + dyz)/2 − dz² is −0.05, with z along the axis of Vzz. These counts move charge from anions to cations, so they compare only between sites with like neighbours, and to about 0.03 electron. A positive imbalance makes Vzz more positive, but uneven p orbitals, which aren't counted, often outweigh it.", "The isomer shift is against a source in Pt, from the density at the nucleus by a straight line that is fitted to the measured shifts of 12 sites. It misses those by nearly a fifth of their range, so the shift isn't given as a value."]}, "run_times": {"this_property": ["r²SCAN single point with electric field gradients (7 atoms, 2,700 k-points): 74 s on 4 vCPUs (Intel Xeon).", "r²SCAN single point with electric field gradients on a coarser k-mesh as a check (7 atoms, 1,350 k-points): 33 s on 4 vCPUs (Intel Xeon).", "r²SCAN single point (7 atoms, 722 k-points): 24 s on 4 vCPUs (AMD EPYC).", "Together these used 8.7 vCPU-minutes."]}}